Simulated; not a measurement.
{"series": "The resistivity of foreign atoms on the Al site 1a of Ni2Al3", "what_changes": "the foreign element", "about": "These values are gathered from the members' own records, and the series may have further members that aren't given here. A pair of members is compared in the methods that have both. The methods disagree on it if two put it in opposite orders, each by more than any stated margin, and it's otherwise too close to tell if one is within that margin. Signs are counted likewise. A percentage is null where the mean size is within the margin. Agreement between methods doesn't show that they're right.", "quantities": [{"quantity": "the added resistivity in the dilute limit, in µΩ·cm per at.%, as a mean over directions", "methods_and_checks": ["The cold residual resistivity of a lone relaxed defect, by plane-wave PAW DFT, with no spin–orbit coupling. This method passed its lab check on elemental metals. The main method differed from the measured residual resistivities of 67 solutes and vacancies, in 12 elemental metals, by 30% on average, where our limit for passing is 35%. The 6 vacancies were off by a factor of 1.6 on average (5 too high), and the 12 solutes in cobalt by a factor of 1.6 on average (11 too low). The worst was a magnetic solute, too low by a factor of 4.9 in r²SCAN, but within a quarter in three other functionals. The main method differed from 6 less certain values, among them Ru's only two, by a factor of 2.3 on average. We found no measurement for Rh, Ir or a compound."], "members": [{"member": "H bound to a vacancy on the Al site 1a", "r²SCAN": 11.9, "PBEsol": 10.5, "RPBE": 11.0, "LAK": 12.7}, {"member": "C", "r²SCAN": 11.7, "PBEsol": 10.8, "RPBE": 10.9, "LAK": 11.2}, {"member": "N off the middle of the Al site 1a", "note": "In r²SCAN it's only metastable, since the same atoms are 0.91 eV lower as a pair: N at a vacancy of Ni, near Ni on the Al site 1a.", "r²SCAN": 39.4, "PBEsol": 34.6, "RPBE": 36.0, "LAK": 41.7}, {"member": "O off the middle of the Al site 1a", "note": "In r²SCAN it's only metastable, since the same atoms are 1.30 eV lower as a pair: O at a vacancy of Ni, near Ni on the Al site 1a.", "r²SCAN": 28.9, "PBEsol": 27.4, "RPBE": 27.6, "LAK": 30.2}, {"member": "F off the middle of the Al site 1a", "note": "In r²SCAN it's only metastable, since the same atoms are 0.81 eV lower as a pair: F at a vacancy of Ni, near Ni on the Al site 1a.", "r²SCAN": 25.4, "PBEsol": 23.9, "RPBE": 24.4, "LAK": 25.8}, {"member": "Mg", "r²SCAN": 1.84, "PBEsol": 1.73, "RPBE": 1.78, "LAK": 1.83}, {"member": "Si", "r²SCAN": 1.47, "PBEsol": 1.39, "RPBE": 1.45, "LAK": 1.36}, {"member": "Cl", "r²SCAN": 20.3, "PBEsol": 20.5, "RPBE": 20.8, "LAK": 19.5}, {"member": "Ti", "r²SCAN": 16.5, "PBEsol": 15.1, "RPBE": 15.0, "LAK": 16.1}, {"member": "Co", "note": "The functionals differ widely here. A magnetic defect's scattering depends on how near each puts its spin-split levels to the Fermi level, so the first one's value is no surer than the others'.", "r²SCAN": 13.9, "PBEsol": 20.2, "RPBE": 15.3}, {"member": "Cu", "r²SCAN": 6.58, "PBEsol": 5.89, "RPBE": 5.89, "LAK": 7.01}, {"member": "Ru", "note": "In r²SCAN it's only metastable, since the same atoms are 0.83 eV lower as a pair: Ru in a hole 2.4 Å from a vacancy on the Al site 1a. It has a moment only in r²SCAN and RPBE, and r²SCAN tends to overstate metals' moments.", "r²SCAN": 37.9, "PBEsol": 55.4, "RPBE": 36.7}, {"member": "W", "r²SCAN": 37.3, "PBEsol": 33.3, "RPBE": 33.8, "LAK": 36.0}], "agreement": {"margin": 0.1, "PBEsol against r²SCAN": {"on_each_member's_sign": {"agree": 13, "disagree": 0}, "on_each_pair's_order": {"agree": 75, "disagree": 3}, "mean_difference": 0.586, "mean_absolute_difference_as_percent_of_the_mean_size": 16.0, "mean_absolute_difference_in_changes_between_members_as_percent_of_their_mean_size": 32.4}, "RPBE against r²SCAN": {"on_each_member's_sign": {"agree": 13, "disagree": 0}, "on_each_pair's_order": {"agree": 75, "disagree": 2, "too_close_to_tell": 1}, "mean_difference": -0.959, "mean_absolute_difference_as_percent_of_the_mean_size": 6.4, "mean_absolute_difference_in_changes_between_members_as_percent_of_their_mean_size": 9.7}, "LAK against r²SCAN": {"on_each_member's_sign": {"agree": 11, "disagree": 0}, "on_each_pair's_order": {"agree": 55, "disagree": 0}, "mean_difference": 0.192, "mean_absolute_difference_as_percent_of_the_mean_size": 4.1, "mean_absolute_difference_in_changes_between_members_as_percent_of_their_mean_size": 7.5}}}]}